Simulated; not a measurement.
{"formula": "C13H11CdNO7", "space_group": "P-1", "property": "effective masses", "method": {"name": "r²SCAN+rVV10 without spin–orbit coupling or phonons, as the bare bands' conductivity masses, averaged over each edge's carriers at 300 K", "program": "The DFT code and BoltzTraP2 26.3.1"}, "notes": ["A carrier's mass is the harmonic mean over directions.", "The distance to the next band is the least at one k-point, among the states within 0.1 eV of the edge.", "A density-of-states mass gives the effective density of states at 300 K, and can lie under the conductivity mass where a band isn't parabolic.", "Values are capped at 50 mₑ. A heavier mass is only rough, and the interpolation's noise can make it far too light.", "Coordinates of k are in the reciprocal axes of the conventional cell.", "The remaining notes are on the crystal's structure and ground state.", "The gap in r²SCAN+rVV10 is typically 20 to 30% too narrow, by our tests."], "caution": "Some of these results are doubtful; see the notes after them.", "structure": {"cell": {"a": 7.786, "b": 9.019, "c": 10.158, "alpha": 70.72, "beta": 75.32, "gamma": 66.82}, "sites": [["N", "2i", 0.2232, 0.0467, 0.0218], ["H", "2i", -0.0094, 0.5706, 0.3425], ["H", "2i", 0.0659, 0.6758, 0.0737], ["H", "2i", 0.1123, 0.6711, 0.3453], ["H", "2i", 0.2452, 0.0493, 0.2773], ["H", "2i", 0.2269, 0.2179, 0.8253], ["H", "2i", 0.2303, 0.858, 0.2078], ["H", "2i", 0.2892, 0.4869, 0.9348], ["H", "2i", 0.2997, 0.8215, 0.4814], ["H", "2i", 0.3244, 0.9658, 0.5196], ["H", "2i", 0.4238, 1.0084, 0.6968], ["H", "2i", 0.4227, 0.6307, 0.0943], ["Cd", "2i", 0.3659, 0.356, 0.3932], ["C", "2i", -0.0034, 0.2549, 0.311], ["C", "2i", 0.021, 0.2149, 0.4618], ["C", "2i", 0.0458, 0.6961, 0.9665], ["C", "2i", 0.1012, 0.1702, 0.0948], ["C", "2i", 0.1266, 0.1493, 0.2312], ["C", "2i", 0.158, 0.6145, 0.7468], ["C", "2i", 0.174, 0.5895, 0.8866], ["C", "2i", 0.2751, 0.0867, 0.8793], ["C", "2i", 0.281, 0.8827, 0.0961], ["C", "2i", 0.2993, 0.4969, 0.6629], ["C", "2i", 0.3841, 0.9679, 0.8094], ["C", "2i", 0.3887, 0.7591, 0.0318], ["C", "2i", 0.4484, 0.7948, 0.883], ["O", "2i", 0.1192, 0.7931, 0.4454], ["O", "2i", 0.1156, 0.584, 0.3059], ["O", "2i", 0.1825, 0.1865, 0.4898], ["O", "2i", 0.2313, 0.4342, 0.602], ["O", "2i", 0.3949, 0.8572, 0.4998], ["O", "2i", 0.4494, 0.3223, 0.1749], ["O", "2i", 0.4719, 0.4621, 0.6608]], "relaxed_in": "r²SCAN+rVV10", "starting_structure": "a measured one from the Crystallography Open Database"}, "values": {"electron_mass_mₑ": 9.6, "electron_masses_by_direction_mₑ": {"at 5° from the normal to the bc plane": 4.6, "at 11° from b": 13, "at 12° from the normal to the ab plane": "over 50"}, "electron_mass_within_layers_mₑ": 7.2, "electron_density_of_states_mass_mₑ": 7.1, "effective_density_of_conduction_states_at_300_K_per_cm3": 4.7e+20, "conduction_bottom_at": "zone-boundary point k = (0.5, 0.5, 0.5)", "distance_to_the_next_conduction_band_eV": 0.13, "hole_mass_mₑ": 12, "hole_masses_by_direction_mₑ": {"at 5° from a": 7.2, "at 24° from b": 10, "at 16° from the normal to the ab plane": "over 50"}, "hole_mass_within_layers_mₑ": 9.0, "hole_density_of_states_mass_mₑ": 9.0, "effective_density_of_valence_states_at_300_K_per_cm3": 6.8e+20, "valence_top_at": "zone-boundary point k = (0.5, 0.5, 0)", "distance_to_the_next_valence_band_eV": 0.05}, "ground_state": {"method": "r²SCAN+rVV10", "program": "dft", "energy_above_hull_meV_per_atom": 170, "magnetic_order": "none"}, "notes_on_the_results": {"notes": ["Electrons, whose edge lies at the zone-boundary point k = (0.5, 0.5, 0.5): 4.58 mₑ at 5° from the normal to the bc plane, 12.7 at 11° from b and 73 at 12° from the normal to the ab plane, with a harmonic mean of 9.64. Within the layers the mass runs from 4.66 mₑ at 11° from the normal to the bc plane to 15.6 at 6° from [011], with a harmonic mean of 7.18. Their density-of-states mass, with all bands and valleys, is 7.05 mₑ. At the edge's own wavevector, the next band lies 0.30 eV higher. Among the states within 0.1 eV of the edge, that vertical distance falls to about 0.13 eV.", "The valence band comes within 0.02 eV of its top at the zone-boundary point k = (0.5, 0.5, 0.5) too.", "Holes, whose edge lies at the zone-boundary point k = (0.5, 0.5, 0): 7.20 mₑ at 5° from a, 10.1 at 24° from b and 66 at 16° from the normal to the ab plane, with a harmonic mean of 11.9. Within the layers the mass runs from 7.23 mₑ along a to 11.9 at 7° from [1−1−1], with a harmonic mean of 9.00. Their band comes within 0.02 eV of that edge at the zone-boundary point k = (0.5, 0.5, 0.5), where the gap counts as direct. Their density-of-states mass, with all bands and valleys, is 9.04 mₑ. At the edge's own wavevector, the next band lies 0.35 eV lower. Among the states within 0.1 eV of the edge, that vertical distance falls to about 0.05 eV.", "The remaining notes are on the crystal's structure and ground state.", "Its volume ends 5% smaller than in the measured structure from which it began. The calculation leaves out thermal and zero-point expansion."], "on_the_method": {"known_error": "We have no test on bands as narrow as its electrons' and holes', whose masses depend strongly on the functional, and whose real carriers often hop as small polarons."}}, "run_times": {"this_property": ["r²SCAN+rVV10 single point with band energies, 6 runs (66 atoms, 18 k-points): from 9 s (bands at 1 k-point) to 76 s (bands at 320 k-points) on 16 vCPUs (AMD EPYC), summing to 4.1 min.", "BoltzTraP2, band interpolation and Boltzmann transport (66 atoms, 6 bands, 314 irreducible k-points): 5 s on 4 vCPUs (Intel Xeon).", "Together these used 66 vCPU-minutes."]}}